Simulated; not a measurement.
{"formula": "CaInGaF6", "space_group": "P312", "property": "elastic stiffness", "method": {"name": "r²SCAN, from the stresses under strains of about 1% with the atoms relaxed, at 0 K", "program": "dft", "known_error": "In our tests of r²SCAN on semiconductors and insulators without moments, the bulk modulus was typically 6% from the measured one (167 crystals), and the shear modulus 4%, mostly too high (57)."}, "notes": ["The constants are the independent ones, in Voigt's notation, with x along a and y in the plane of a and b.", "The first three moduli are a polycrystal's, as Hill's means of Reuss's and Voigt's bounds, and they give the sound speeds and the Debye temperature. The hydrostatic bulk modulus is a single crystal's, in the limit of zero pressure. The minimum conductivity is Cahill's estimate of what vibrations alone would carry in the same solid fully disordered, at high temperature, and isn't the crystal's.", "An elastically stable crystal can still have unstable vibrations.", "The remaining notes are on the crystal's structure and ground state.", "The gap of a halide in r²SCAN is typically 25 to 35% too narrow, by our tests."], "caution": "Some of these results are doubtful; see the notes after them.", "structure": {"cell": {"a": 5.667, "c": 5.632}, "sites": [["Ca", "1a", 0, 0, 0], ["In", "1d", "1/3", "2/3", 0.5], ["Ga", "1e", "2/3", "1/3", 0], ["F", "6l", 0.3794, 0.0661, 0.8098]], "relaxed_in": "r²SCAN", "starting_structure": "a calculated one from the Alexandria database"}, "values": {"bulk_modulus_GPa": 33.1, "shear_modulus_GPa": 8.8, "young_modulus_GPa": 24.1, "poisson_ratio": 0.38, "elastically_stable": true, "elastic_constants_GPa": {"C11": 68.0, "C12": 51.5, "C13": 22.5, "C33": 27.1, "C44": 9.1, "C15": 3.3}, "density_g_per_cm3": 3.59, "hydrostatic_bulk_modulus_GPa": 26.6, "bulk_modulus_bounds_GPa": [26.6, 39.6], "shear_modulus_bounds_GPa": [7.8, 9.7], "universal_anisotropy_index": 1.7, "bulk_over_shear_modulus": 3.77, "young_moduli_along_x_y_z_GPa": [24.1, 24.1, 18.6], "linear_compressibilities_along_x_y_z_per_TPa": [2.07, 2.07, 33.5], "longitudinal_sound_speed_km_per_s": 3.53, "transverse_sound_speed_km_per_s": 1.56, "mean_sound_speed_km_per_s": 1.76, "debye_temperature_K": 203, "minimum_lattice_thermal_conductivity_W_per_m_K": 0.55}, "ground_state": {"method": "r²SCAN", "program": "dft", "energy_above_hull_meV_per_atom": 69, "magnetic_order": "none"}, "notes_on_the_results": {"notes": ["The crystal is so anisotropic that its polycrystal's bulk modulus, and what follows from that, is only a rough guide."]}, "run_times": {"this_property": ["r²SCAN relaxation in a fixed cell for the elastic constants, 4 runs (9 atoms, 5×5×5 k-mesh): from 11 s (4 steps) to 15 s (6 steps) on 16 vCPUs (AMD EPYC), summing to 55 s.", "r²SCAN relaxation in a fixed cell for the elastic constants (9 atoms, 5×5×5 k-mesh, 1 step): 11 s on 4 vCPUs (AMD EPYC).", "Together these used 15 vCPU-minutes."]}}